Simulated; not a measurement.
{"formula": "W2CoPt8", "space_group": "C2/m", "property": "Bader charges", "method": {"name": "r²SCAN, with Bader's analysis of the density", "program": "our DFT code", "known_error": "In our tests on over 100 crystals, our DFT code's and VASP's mean charges of an element differed by 0.01 e in the median, and by about 0.3 e at most, in perchlorates, where our DFT code's match a calculation with all the electrons."}, "notes": ["Sites are numbered by element in the order of the structure's list, and are given only where an element's atoms differ by 0.05 e or more.", "A Bader charge is not an oxidation state: in a salt it's usually smaller, and in an alloy it also counts how the atoms share the space.", "Our own script averages the atoms' charges, and gives any maximum of the density on a bond between two like atoms of a non-metal or metalloid to those atoms.", "Electrons between the atoms, as in an electride, count as an atom's unless the density has a maximum there.", "The values leave out spin–orbit coupling.", "The remaining notes are on the crystal's structure and ground state.", "r²SCAN puts the magnetic metals Cr, Fe and Co too low in energy beside many of their compounds, so one that has been made can seem unstable, most of all where that element is among its competing phases.", "r²SCAN can give a metal moments that are too large, or that the real one lacks, and can choose the wrong order."], "values": {"mean_charges_e": {"W": 1.24, "Co": 0.71, "Pt": -0.4}, "charges_of_unlike_sites_e": {"Pt1": -0.44, "Pt2": -0.38, "Pt3": -0.44, "Pt4": -0.33}, "mean_basin_volumes_Å3": {"W": 12.6, "Co": 10.3, "Pt": 16.2}}, "structure": {"cell": {"a": 14.131, "b": 3.893, "c": 6.233, "beta": 105.18}, "sites": [["W", "4i", 0.2735, 0, 0.359], ["Co", "2a", 0, 0, 0], ["Pt", "4i", 0.0956, 0, 0.454], ["Pt", "4i", 0.1814, 0, 0.9163], ["Pt", "4i", 0.3602, 0, 0.8074], ["Pt", "4i", 0.4529, 0, 0.2673]], "relaxed_in": "r²SCAN", "starting_structure": "a calculated one from the Alexandria database"}, "ground_state": {"method": "r²SCAN", "program": "our DFT code", "energy_above_hull_meV_per_atom": 63, "magnetic_order": "ferromagnetic"}, "run_times": {"this_property": ["Our DFT code, r²SCAN single point with Bader charges (11 atoms, 588 k-points, spin-polarised): 2.4 min on 16 vCPUs (Intel Xeon)."]}}